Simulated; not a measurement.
{"formula": "Ti2MoC2", "space_group": "C2/m", "property": "relaxed structure and formation energy", "method": {"name": "r²SCAN", "program": "dft", "known_error": "On alloys and other crystals with few anions or none in our tests, it missed measured formation enthalpies by 0.05 eV per atom and volumes by 1.5% on average. Its competing phases and elements may have used any of our builds. Put on one zero, their energies agreed within 0.13 meV per atom in nine of ten, but about one magnetic run in fifty ended in another state."}, "notes": ["A learned potential took the relaxation's first steps, and DFT finished it. No distortion of lower symmetry was looked for, except any that an order of spins or orbitals brings, so the crystal may be unstable against one.", "The hull is built from a list of measured and predicted phases of these elements, in the same method. Most of those were relaxed by a learned potential and then loosely by DFT, which in a few left the potential's cell as it was.", "In our tests the cohesive energies of 22 transition metals missed by 0.4 eV per atom on average, and a compound carries its elements' errors in proportion.", "The states at the Fermi level are averaged over about 0.1 eV.", "A label such as Ti1 counts that element's sites, in the structure's order.", "The formation energy is relative to ω-Ti (lower in r²SCAN than its usual form), bcc Mo and graphite.", "Our list of phases has no other structure of this formula, so none was compared."], "values": {"formation_energy_eV_per_atom": -0.659, "energy_above_hull_meV_per_atom": 126, "cohesive_energy_eV_per_atom": 6.7, "band_gap_eV": 0.0, "states_at_fermi_level_per_eV_per_atom": 0.51, "unenhanced_sommerfeld_coefficient_mJ_per_K2_per_mol_of_atoms": 1.21, "density_g_per_cm3": 6.06, "volume_Å3_per_atom": 11.83, "magnetic_order": "none", "dimensions_of_bonding": 3, "is_polar": false, "nearest_neighbours_Å": {"Mo–C": 2.05, "Ti–C": 2.05}, "neighbours": {"Ti1": "4 C (1 at 2.05, 1 at 2.10 and 2 at 2.18 Å), 7 Ti at 2.89 to 3.15 Å and 5 Mo (1 at 3.02, 2 at 3.03 and 2 at 3.05 Å)", "Ti2": "5 C at 2.08 to 2.18 Å, 4 Mo (1 at 2.94, 2 at 3.07 and 1 at 3.10 Å) and 8 Ti at 2.96 to 3.08 Å", "Mo": "3 C (1 at 2.05, 1 at 2.09 and 1 at 2.13 Å), 3 Mo (1 at 2.84 and 2 at 3.20 Å) and 9 Ti at 2.94 to 3.10 Å", "C1": "5 Ti at 2.05 to 2.18 Å and 1 Mo at 2.13 Å", "C2": "2 Mo at 2.05 and 2.09 Å and 4 Ti (1 at 2.08, 1 at 2.16 and 2 at 2.18 Å)"}, "lowest_mixture_of_other_formulas": [{"formula": "TiC", "space_group": "Fm-3m", "share_of_atoms": 0.8, "formation_energy_eV_per_atom": -0.98, "structure_is_from": "the Materials Project"}, {"formula": "Mo", "share_of_atoms": 0.2}], "energy_above_that_mixture_meV_per_atom": 126}, "structure": {"cell": {"a": 9.547, "b": 4.356, "c": 6.036, "beta": 109.54}, "sites": [["Ti", "4i", 0.0064, 0, 0.2423], ["Ti", "4i", 0.3356, 0, 0.9222], ["Mo", "4i", 0.3424, 0, 0.4125], ["C", "4i", 0.1661, 0, 0.0844], ["C", "4i", 0.4996, 0, 0.2508]], "relaxed_in": "r²SCAN", "before_relaxation": {"source": "a calculated one from the Alexandria database", "space_group": "C2/m", "cell": {"a": 9.562, "b": 4.359, "c": 6.046, "beta": 109.08}, "sites": [["Ti", "4i", 0.0049, 0, 0.242], ["Ti", "4i", 0.336, 0, 0.9234], ["Mo", "4i", 0.34, 0, 0.4148], ["C", "4i", 0.1657, 0, 0.0843], ["C", "4i", 0.4995, 0, 0.2513]]}}, "notes_on_the_results": {"notes": ["Through its 4 C, Ti1 shares edges with 5 Ti, and corners with 4 Ti (Ti–C–Ti 93 to 179°) and 6 Mo. Through its 5 C, Ti2 shares edges with 7 Ti and 1 Mo, and corners with 4 Ti (Ti–C–Ti 93 to 179°) and 5 Mo. Through its 3 C, Mo shares edges with 1 Ti and 1 Mo, and corners with 11 Ti.", "No lower state came from starting with parallel or opposed spins."]}, "run_times": {"relaxation_and_ground_state": ["The learned potential PET-MAD, first guess at the structure, which DFT may not use (10 atoms): 14 s on 4 vCPUs (AMD EPYC).", "r²SCAN single point, 11 runs: from 6 s (10 atoms, 72 k-points, spin-polarised) to 44 s (20 atoms, 144 k-points, spin-polarised, light settings) on 4 vCPUs, summing to 4.5 min.", "r²SCAN relaxation (10 atoms, 384 k-points, 9 steps): 51 s on 4 vCPUs (Intel Xeon 6975P-C).", "r²SCAN single point with band energies (10 atoms, 420 k-points, bands at 506 k-points): 1.9 min on 4 vCPUs (AMD EPYC 7R43).", "Together these used 30 vCPU-minutes."]}}